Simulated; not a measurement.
{"formula": "Mn3Sn2", "space_group": "Pnma", "property": "lattice thermal conductivity", "of": {"temperature_K": 300}, "method": {"name": "the phonons' Boltzmann equation with three-phonon, four-phonon and isotope scattering but none by electrons or spins, and wave-like tunnelling between branches, on forces from r²SCAN", "program": "The DFT code, phono3py 4.13 and FourPhonon 1.3, with our own scripts for the force constants", "known_error": "In our test on six metals, against the lattice's part in published calculations that have the electrons' scattering, three came within 15% and three were about 2 to 4 times too high, and four carbides and nitrides that we checked for their high values were 4 to 9 times too high."}, "notes": ["The conductivity is a mean over directions, for the perfect lattice as it is at 0 K, whether or not that survives to this temperature.", "The force constants were fitted to the forces in 70 randomly displaced supercells, without the long-range forces of Born charges, which need a gap.", "The forces are those of the ferromagnetic state that was calculated, at 0 K. Heat that the spins carry is left out, and so is their scattering of phonons. That scattering would lower the lattice's part, above all where the spins are disordered.", "In r²SCAN the crystal has no gap, or one of under 0.1 eV. Heat that electrons carry, which is most of a good metal's, is left out, and so is their scattering of phonons. In our test, InAs, InSb and black phosphorus, whose calculated gaps are under 0.1 eV, came within 13% of their measured conductivities. Cu, TiC and θ-TaN came within 15% of the lattice's part in published calculations that have that scattering, but W was 4 times as high. Al was about 2 to 3.5 times as high as published even without it. TiN, HfN, TaC and NbC, which were checked for their high values, were 4 to 9 times as high as published lattice parts.", "The strongest bonds set the cubic forces' share, which says little of a loosely held atom.", "The carriers' medians are weighted by the heat that each mode carries, and that of the free path needn't be the product of the other two. These medians follow whichever modes still carry the heat, so more scattering can raise them.", "Branches are counted from the lowest at each wavevector.", "The phonons' mesh has 315 wavevectors, and a listed mode's share of the heat is that of all its equivalent wavevectors together. The modes nearest Γ also stand for the longer waves that the mesh misses, so their shares, and those of the lowest frequencies, depend on the mesh.", "Tunnelling between branches is in the conductivity, and is left out of the shares of the heat and of the medians. Tunnelling isn't calculated again for any figure in grains, with one isotope or without four-phonon scattering.", "The grains' walls are taken to scatter every phonon.", "The heat capacity and the diffusivity too are the vibrations' alone.", "The supercells' electrons are smeared by 0.2 eV, which weakens any anomaly that comes from the Fermi surface.", "Wavevectors q are in the reciprocal axes of the conventional cell.", "The values leave out spin–orbit coupling.", "The remaining notes are on the crystal's structure and ground state.", "r²SCAN can give a metal moments that are too large, or that the real one lacks, and can choose the wrong order.", "r²SCAN's large moments on Mn made several metals' volumes over 5% too large in our tests."], "caution": "The crystal's structure or ground state is in some doubt; see the notes after the results.", "values": {"conductivity_W_per_m_K": 2.0, "conductivity_by_axis_W_per_m_K": {"a": 2.0, "b": 2.1, "c": 1.9}, "isotopically_pure_conductivity_W_per_m_K": 2.0, "conductivity_in_100_nm_grains_W_per_m_K": 1.5, "lattice_thermal_diffusivity_mm2_per_s": 0.94, "isochoric_heat_capacity_MJ_per_m3_K": 2.14, "heat_carriers": {"median_free_path_nm": 28, "median_speed_km_per_s": 2.4, "median_lifetime_ps": 10, "percent_of_heat_capacity_that_carries_half_the_heat": 0.5}, "frequency_below_which_heat_is_carried_cm-1": {"50%": 41, "90%": 116}, "percent_of_heat_by_frequency_cm-1": {"0 to 40": 45, "40 to 60": 30, "60 to 80": 8, "80 to 100": 3, "100 to 120": 4, "120 to 140": 2, "140 to 160": 2, "160 to 180": 2, "over 180": 4}, "percent_of_heat_by_branch": {"1": 25, "2": 22, "3": 29, "4": 2, "5": 3, "6": 0, "7 to 60": 18}, "modes_that_carry_the_most_heat": [{"branch": 3, "at": "q = (0, 0, 1/5)", "equivalent_wavevectors": 2, "frequency_cm-1": 31, "speed_km_per_s": 3.9, "lifetime_ps": 34, "percent_of_heat": 4.3}, {"branch": 3, "at": "q = (1/7, 0, 0)", "equivalent_wavevectors": 2, "frequency_cm-1": 27, "speed_km_per_s": 4.2, "lifetime_ps": 38, "percent_of_heat": 4.2}, {"branch": 3, "at": "q = (0, 1/9, 0)", "equivalent_wavevectors": 2, "frequency_cm-1": 29, "speed_km_per_s": 4.2, "lifetime_ps": 29, "percent_of_heat": 3.4}, {"branch": 3, "at": "q = (1/7, 0, 1/5)", "equivalent_wavevectors": 4, "frequency_cm-1": 40, "speed_km_per_s": 3.8, "lifetime_ps": 16, "percent_of_heat": 3.0}, {"branch": 3, "at": "q = (1/7, 1/9, 0)", "equivalent_wavevectors": 4, "frequency_cm-1": 39, "speed_km_per_s": 4.0, "lifetime_ps": 16, "percent_of_heat": 2.9}, {"branch": 3, "at": "q = (1/7, 1/9, 1/5)", "equivalent_wavevectors": 8, "frequency_cm-1": 49, "speed_km_per_s": 3.6, "lifetime_ps": 9.8, "percent_of_heat": 2.9}, {"branch": 3, "at": "q = (0, 1/9, 1/5)", "equivalent_wavevectors": 4, "frequency_cm-1": 42, "speed_km_per_s": 3.8, "lifetime_ps": 14, "percent_of_heat": 2.6}, {"branch": 1, "at": "q = (1/7, 1/9, 1/5)", "equivalent_wavevectors": 8, "frequency_cm-1": 30, "speed_km_per_s": 2.4, "lifetime_ps": 17, "percent_of_heat": 2.2}], "heat_capacity_weighted_anharmonic_linewidth_percent_of_frequency": 2.1, "cubic_forces_at_classical_thermal_displacements_percent_of_harmonic": 19, "four_phonon_percent_of_heat_carrying_phonons_scattering": 5, "tunnelling_percent_of_conductivity": 9}, "structure": {"cell": {"a": 7.609, "b": 5.597, "c": 8.669}, "sites": [["Mn", "4c", 0.0892, 0.25, 0.1209], ["Mn", "8d", 0.2339, 0.5074, 0.8691], ["Sn", "4c", 0.4019, 0.25, 0.6408], ["Sn", "4c", 0.4388, 0.25, 0.0954]], "relaxed_in": "r²SCAN", "starting_structure": "a calculated one from the Materials Project"}, "ground_state": {"method": "r²SCAN", "program": "dft", "energy_above_hull_meV_per_atom": 0, "magnetic_order": "ferromagnetic", "kind_of_order_is_decided_in_this_method": false}, "notes_on_the_results": {"notes": ["The conductivity would be 5% higher without four-phonon scattering, and unchanged in the relaxation-time approximation.", "Our own correction for the longest sound waves, which phono3py's mesh samples poorly, gives 16% of the conductivity.", "A separate calculation of its harmonic spectrum, by frozen waves, found no imaginary mode at its own wavevectors.", "The remaining notes are on the crystal's structure and ground state.", "Learned potentials relaxed some other structures of this formula and put them higher, and DFT didn't calculate them, so one may still be lower.", "The magnetic order is undecided, since the lowest states are too close to rank with confidence."]}, "run_times": {"this_property": ["Drawing of randomly displaced supercells: 2 s on 4 vCPUs (AMD EPYC).", "r²SCAN single point, 72 runs (spin-polarised): from 1.7 min (60 atoms, 18 k-points) to 5.9 min (100 atoms, 18 k-points) on 16 vCPUs, summing to 3.9 h.", "r²SCAN single point, 2 runs (100 atoms, 40 k-points, spin-polarised): 4.1 to 4.3 min each on 32 vCPUs (AMD EPYC).", "phono3py and FourPhonon, phonon Boltzmann transport with three-phonon scattering and randomly sampled four-phonon processes, after a fit of force constants to given forces (20 atoms, 315 three-phonon q-points): 8.2 min on 16 vCPUs (Intel Xeon).", "Together these used 69 vCPU-hours."]}}